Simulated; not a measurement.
{"formula": "Ba6Ca2RuIr3O18", "space_group": "Cm", "property": "Mössbauer parameters", "of": {"nucleus": "193Ir"}, "method": {"name": "r²SCAN", "program": "dft", "known_error": "These runs use the DFT code's usual PAW data, as the ground state did."}, "notes": ["The hyperfine field rests on the calculated magnetic order, leaves out its orbital and dipolar parts, which can be as large, and isn't given as a value. It has hardly been tested at this nucleus, and may be several times off.", "Spin–orbit coupling is left out, which can move the gradients at and beside Ir. In our tests it moved some heavy elements' by next to nothing, and Bi's in Bi₂Se₃ by over half.", "The gradients are those of the magnetic state, whose order, uneven filling of the orbitals or slight distortion can give a site a gradient or an asymmetry that the structure's symmetry forbids.", "The gradient at Ir depends on how its open d shell is filled, which spin–orbit coupling, left out here, can change. In our tests on four salts of Fe with nearly degenerate d orbitals, the splittings were mostly 1.6 to 3 times too large.", "The remaining notes are on the crystal's structure and ground state.", "Without a U, r²SCAN can turn an insulating oxide or halide with moments into a metal.", "The magnetic orders were compared without spin–orbit coupling, which is strong on Ru and Ir, and can change which is lowest.", "r²SCAN can give a metal moments that are too large, or that the real one lacks, and can choose the wrong order."], "structure": {"cell": {"a": 10.208, "b": 5.911, "c": 14.608, "beta": 90.75}, "sites": [["Ba", "2a", 0, 0, 0], ["Ba", "2a", 0.002, 0, 0.6707], ["Ba", "2a", 0.3294, 0, 0.4926], ["Ba", "2a", 0.3358, 0, 0.1786], ["Ba", "2a", 0.6645, 0, 0.3347], ["Ba", "2a", 0.6706, 0, 0.8349], ["Ca", "2a", 0.6663, 0, 0.5821], ["Ca", "2a", 0.6679, 0, 0.0874], ["Ru", "2a", 0.3316, 0, 0.9274], ["Ir", "2a", 0.0043, 0, 0.2491], ["Ir", "2a", 0.3381, 0, 0.7444], ["Ir", "2a", 0.9947, 0, 0.4205], ["O", "2a", 0.1556, 0, 0.3398], ["O", "2a", 0.1855, 0, 0.8274], ["O", "2a", 0.4813, 0, 0.0022], ["O", "2a", 0.4962, 0, 0.6799], ["O", "2a", 0.8358, 0, 0.4897], ["O", "2a", 0.8557, 0, 0.1672], ["O", "4b", 0.0666, 0.2305, 0.4995], ["O", "4b", 0.0853, 0.2318, 0.1758], ["O", "4b", 0.248, 0.2334, 0.9917], ["O", "4b", 0.2616, 0.2314, 0.669], ["O", "4b", 0.4093, 0.2266, 0.8371], ["O", "4b", 0.4228, 0.2628, 0.3321]], "relaxed_in": "r²SCAN", "starting_structure": "a calculated one from the Materials Project"}, "values": {"sites": {"Ir1": {"isomer_shift_mm_per_s": -0.01, "quadrupole_splitting_mm_per_s": 4.16, "Vzz_1e21_V_per_m2": 26.2, "asymmetry": 0.42, "Vzz_axis": "at 45° to its shortest bond (to O)", "contact_hyperfine_field_T": null}, "Ir2": {"isomer_shift_mm_per_s": 0.39, "quadrupole_splitting_mm_per_s": 2.32, "Vzz_1e21_V_per_m2": 15.0, "asymmetry": 0.13, "Vzz_axis": "towards a neighbouring O", "contact_hyperfine_field_T": null}, "Ir3": {"isomer_shift_mm_per_s": 0.0, "quadrupole_splitting_mm_per_s": 3.81, "Vzz_1e21_V_per_m2": 24.7, "asymmetry": 0.02, "Vzz_axis": "along c", "contact_hyperfine_field_T": null}}, "mean_isomer_shift_mm_per_s": 0.13}, "ground_state": {"method": "r²SCAN", "program": "dft", "energy_above_hull_meV_per_atom": 8, "magnetic_order": "antiferromagnetic"}, "notes_on_the_results": {"notes": ["The parameters are for atoms at rest. Velocities are for the γ ray of 73 keV. The splitting has the sign of eQVzz, for the ground level's tabulated quadrupole moment Q of +751 mb (Stone, IAEA, INDC(NDS)-0833, 2021). A site's number counts its element's sites in the structure's order.", "At Ir1 the calculation gives a contact hyperfine field of size 18.2 T.", "At Ir2 the calculation gives a contact hyperfine field of size 66.4 T.", "At Ir3 the calculation gives a contact hyperfine field of size 17.1 T.", "By Löwdin's projections in the DFT code, Ir1's d orbitals hold 6.87 electrons, and dxy + dx²−y² − (dxz + dyz)/2 − dz² is +0.36, with z along the axis of Vzz; Ir2's d orbitals hold 6.73 electrons, and dxy + dx²−y² − (dxz + dyz)/2 − dz² is +0.30, with z along the axis of Vzz; Ir3's d orbitals hold 6.86 electrons, and dxy + dx²−y² − (dxz + dyz)/2 − dz² is +0.33, with z along the axis of Vzz. These counts move charge from anions to cations, so they compare only between sites with like neighbours, and to about 0.03 electron. A positive imbalance makes Vzz more positive, but uneven p orbitals, which aren't counted, often outweigh it.", "The isomer shift is against Ir metal, from the density at the nucleus by a straight line that is fitted to the measured shifts of 7 sites. So few sites make the known error itself unsure, and five of them are complex ions, which we calculated in salts of our own choice.", "The remaining notes are on the crystal's structure and ground state.", "The crystal's relaxation began in space group P3m1 with 30 atoms in the primitive cell, and didn't keep that symmetry.", "Against the structure on which the magnetic orders were first compared, the lowest one's relaxation shifts atoms by up to 0.15 Å.", "Spin–orbit coupling takes the ground state's density of states at the Fermi level from 0.22 to 0.34 per eV per atom."]}, "run_times": {"this_property": ["r²SCAN single point with electric field gradients (60 atoms, 135 k-points, spin-polarised): 7.2 min on 16 vCPUs (Intel Xeon).", "r²SCAN single point with electric field gradients on a coarser k-mesh as a check (60 atoms, 60 k-points, spin-polarised): 14 min on 16 vCPUs (Intel Xeon).", "r²SCAN single point (60 atoms, 135 k-points, spin-polarised): 19 min on 16 vCPUs (AMD EPYC).", "Together these used 11 vCPU-hours."]}}